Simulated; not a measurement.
{"formula": "BaNdMn2O6", "space_group": "P4/mmm", "property": "Bader charges", "method": {"name": "r²SCAN+U (U = 1.7 eV on Mn), with Bader's analysis of the density", "program": "our DFT code", "known_error": "In our tests on ten compounds of lanthanides with 4f in the core, our DFT code's charge on the lanthanide was 0.03 to 0.08 e higher than VASP's, and no other element's differed by more."}, "notes": ["Sites are numbered by element in the order of the structure's list, and are given only where an element's atoms differ by 0.05 e or more.", "A Bader charge is not an oxidation state: in a salt it's usually smaller, and in an alloy it also counts how the atoms share the space.", "Our own script averages the atoms' charges, and gives any maximum of the density on a bond between two like atoms of a non-metal or metalloid to those atoms.", "Electrons between the atoms, as in an electride, count as an atom's unless the density has a maximum there.", "The remaining notes are on the crystal's structure and ground state.", "Nd is calculated as trivalent, with its 4f electrons held in the core, so their moment and levels are left out. Its PAW file is pslibrary's, regenerated with an added f projector that was set by agreement with VASP.", "r²SCAN+U can choose the wrong magnetic order, or give one to a crystal that really has none."], "caution": "The crystal's structure or ground state is in some doubt; see the notes after the results.", "values": {"mean_charges_e": {"Ba": 1.57, "Nd": 2.25, "Mn": 1.9, "O": -1.27}, "charges_of_unlike_sites_e": {"O1": -1.29, "O2": -1.24, "O3": -1.27}, "mean_basin_volumes_Å3": {"Ba": 20.1, "Nd": 15.6, "Mn": 7.0, "O": 11.4}}, "structure": {"cell": {"a": 3.892, "c": 7.787}, "sites": [["Ba", "1a", 0, 0, 0], ["Nd", "1b", 0, 0, 0.5], ["Mn", "2h", 0.5, 0.5, 0.2536], ["O", "1c", 0.5, 0.5, 0], ["O", "1d", 0.5, 0.5, 0.5], ["O", "4i", 0, 0.5, 0.273]], "relaxed_in": "r²SCAN+U (U = 1.7 eV on Mn)", "starting_structure": "a calculated one from the Materials Project"}, "ground_state": {"method": "r²SCAN+U", "program": "our DFT code", "energy_above_hull_meV_per_atom": 12, "magnetic_order_without_4f_moments": "ferromagnetic"}, "notes_on_the_results": {"notes": ["The remaining notes are on the crystal's structure and ground state.", "The Mn ions lie on a symmetry axis and, by a rough count from the net moment, may have their d level partly filled, and no run started from a Jahn–Teller distortion that alternates from ion to ion. So r²SCAN+U could have missed a gap that needs such a distortion, or an order of the orbitals or charges.", "The crystal comes out as a metal with its U, which suits insulators: a U favours moments, and an order of charges or orbitals that would open a gap can be missed."]}, "run_times": {"this_property": ["Our DFT code, r²SCAN+U single point with Bader charges (10 atoms, 1,024 k-points, spin-polarised): 26 s on 16 vCPUs (AMD EPYC)."]}}